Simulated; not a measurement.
{"formula": "HfTa2Nb3", "space_group": "P4/mmm", "property": "orbital make-up of the electronic states", "method": {"name": "r²SCAN, with Löwdin's projections of the states", "program": "our DFT code", "known_error": "In our tests on 61 crystals, our DFT code and VASP agreed within 0.05 eV on a centre and 1 point on a share nine times in ten, but another choice of orbitals often changes a share by 10 to 60% of itself, and typically moves a centre by 0.1 eV, or by 0.3 for an early metal's d and 0.7 for a metal's p."}, "notes": ["Our DFT code projects the states on free atoms' orbitals, made orthogonal by Löwdin's method, and our own script averages over energy, so counts and shares are approximate.", "A shell's centre is the mean energy of the middle 80% of its filled states, over all its element's atoms, and its marks are the means around their 10% and 90% points. Its count includes its share of the bonds, so a formally empty shell has one too.", "Energies are from the Fermi level, and states are counted down to −17 eV. A shell may have gaps between its marks, so its centre is a mean and needn't be a level. Weight in a distant band can pull a mark far out, and the centre too.", "Densities of states are of both spins, and are converged to about 5%, except beside narrow peaks and in dips. Those at the Fermi level are averaged over about 0.1 eV, so beside a steep edge they take in its tail.", "The rest of the states lies in shells that aren't named, such as most elements' outer s, or in no orbital, as between the atoms. Most metals' empty p shells aren't projected on, so their neighbours' counts and shares take in part of that weight.", "These states are calculated without spin–orbit coupling, which would split Hf 5d and Ta 5d."], "values": {"filled_shells": {"Hf 5d": {"electrons_per_atom": 3.0, "centre_eV": -1.45, "lower_mark_eV": -3.3, "upper_mark_eV": -0.2}, "Ta 5d": {"electrons_per_atom": 4.0, "centre_eV": -1.67, "lower_mark_eV": -3.4, "upper_mark_eV": -0.3}, "Nb 4d": {"electrons_per_atom": 4.3, "centre_eV": -1.64, "lower_mark_eV": -3.5, "upper_mark_eV": -0.3}}, "states_at_the_fermi_level_per_eV_per_atom": 1.6, "mean_states_per_eV_per_atom_in_ranges_from_the_fermi_level": {"−1.5 to 0 eV": 1.5, "−0.3 to 0 eV": 1.64, "0 to 0.3 eV": 1.28, "0 to 1.5 eV": 0.72}, "shares_at_the_fermi_level_percent": {"Nb 4d": 44, "Ta 5d": 25, "Hf 5d": 16, "the rest": 15}, "states_at_the_fermi_level_per_eV_per_atom_of_its_element": {"Hf 5d": 1.51, "Ta 5d": 1.19, "Nb 4d": 1.4}}, "structure": {"cell": {"a": 3.335, "c": 10.084}, "sites": [["Hf", "1a", 0, 0, 0], ["Ta", "2g", 0, 0, 0.3364], ["Nb", "1d", 0.5, 0.5, 0.5], ["Nb", "2h", 0.5, 0.5, 0.1825]], "relaxed_in": "r²SCAN", "starting_structure": "a calculated one from the Alexandria database"}, "ground_state": {"method": "r²SCAN", "program": "our DFT code", "energy_above_hull_meV_per_atom": 52, "magnetic_order": "none"}, "notes_on_the_results": {"notes": ["Within 1.5 eV of the Fermi level the density of states, per eV and atom and averaged over about 0.1 eV, is highest (1.71) at −1.30 eV. It stays above half of that from −1.73 to +0.58 eV, which reaches beyond those 1.5 eV. Within 1.5 eV of the Fermi level it is lowest (0.34) at +1.10 eV."]}, "run_times": {"this_property": ["Our DFT code, r²SCAN single point with density of states (6 atoms, 484 k-points, 2,800-point k-mesh for the density of states): 34 s on 4 vCPUs (AMD EPYC)."]}}